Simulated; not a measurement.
{"material": "amorphous Al₀.₇Ga₀.₃O₁.₅ on Si", "family": "amorphous insulators on silicon, germanium and other cubic channels", "design": {"channel": "Si", "host": "Al", "guest": "Ga", "share": 0.3, "nitrogen": 0}, "what": "one periodic stack of amorphous Al₀.₇Ga₀.₃O₁.₅ and Si(001), with two interfaces", "formula": "Al38Ga16O97Si88", "method": "A stack is periodic, with two abrupt interfaces on Si(001), and has no native oxide, interlayer, hydrogen or fixed charge. The insulator has just enough extra anions to take the electrons of the faces' cut bonds. The insulator was melted and quenched between the faces by the learned potential PET-MAD, with every mass set to 25 u, under restraints that keep the channel whole, its back bonds free of anions, the anions apart and the film unpolarised. Then r²SCAN relaxed it for up to about eight steps at one k-point, with the channel's inner planes held, and lined up the two sides by the potentials at their atoms. The insulator's edges are medians over 6 cells of the glass alone, which PET-MAD quenched and r²SCAN relaxed. They are from PBE0 with 1/ε∞ of exact exchange, in one snapshot of PET-MAD's zero-point and 300 K vibrations. The channel's edges are HSE06's at r²SCAN's lattice, with the valence edge raised as spin–orbit coupling raises r²SCAN's. The code is our DFT code, but for the channel's lattice and spin–orbit shift and the glass's ε∞, which are VASP's.", "check_against_measurements": {"summary": "This method failed its check, against internal photoemission from one group on 12 channels and photoemission from seven groups on silicon. Between channels, a change in the insulator's conduction edge over the channel's valence edge was 0.68 eV off (root mean square), where 0.5 was allowed and predicting no change gives 0.70. A change of insulator was 0.69 eV off for electrons, against 0.64, and 0.87 for holes, against 0.92. Without silica, both were about twice as far off as predicting no change. Against internal photoemission, the conduction edges of insulators other than silica lay 0.5 eV too low on silicon, on average, and 0.5 eV too high on germanium. Barriers for holes were 0.7 eV too high on average, and Al₂O₃'s and HfO₂'s on silicon 0.9 to 2.3 eV too high. Nine of the alloy channels weren't compared, SiGe among them. The channel's gap, which the barrier for electrons subtracts, is unchecked, as are the density, the permittivity and the bonds.", "properties": {}}, "caveats": ["The potential feels no long-range field, and it sets where the ions near the interface end up, and so the interface's dipole. Melting eight pairs again in r²SCAN moved their mean barriers by up to 0.7 eV, and the standard errors leave that out.", "A stack has a gap if r²SCAN gives it over 0.3 eV at its one k-point. The others are averaged in, and the mean is unsound if they are the majority.", "By our own rule, a cell is partly crystallised if its cations' strongest Bragg peak is over half a perfect crystal's. Glassy ones have 0.15 to 0.4 of it, and some lie between.", "The hybrid's gaps of these glasses can miss those of real films by about 2 eV either way. Silica's is 9.9 eV against a measured 8.9 (Afanas'ev and Stesmans, 2000)."], "why_null": "On silicon, melts by this potential put the conduction edges of Al₂O₃, AlN and ZrO₂ 0.9 to 1.7 eV below those from internal photoemission, so such melts' barriers are left null where the cations are mostly Al or mostly Zr.", "against_photoemission": "This very pair wasn't compared. In the check's Al₂O₃ on Si, the insulator's conduction edge over the channel's valence edge is 1.37 eV below the median of 4 series of measurements (whose values span 0.6 eV), and the barrier for holes is 1.87 eV above the median of 6 series of measurements (whose values span 1.0 eV). This design may miss by another amount.", "this_stack": {"electron_barrier_ev": null, "hole_barrier_ev": null, "r2scan_gap_at_one_k_point_ev": 0.17}, "mean_of_all_stacks": {"electron_barrier_ev": null, "hole_barrier_ev": null, "percent_with_a_gap": 20.0}, "partly_crystallised": false, "strongest_bragg_peak_of_the_cations": 0.245, "mean_atom_of_the_channel_faces": {"bonds_to_insulator_anions": 2.0, "bonds_to_insulator_cations": 0.0, "bonds_along_the_face": 0.0, "share_with_under_four_bonds": 0.0}, "largest_force_left_ev_angstrom": 0.073, "quench_ps": 14.1, "structure_from_learned_potential": {"lattice_angstrom": [[10.88, 0.0, 0.0], [0.0, 10.88, 0.0], [0.0, 0.0, 31.107]], "sites_fractional": [["Si", 0.9698, 0.9763, 0.4384], ["Si", 0.2875, 0.2715, 0.4404], ["Si", 0.0244, 0.5254, 0.4362], ["Si", 0.234, 0.7283, 0.4417], ["Si", 0.516, 0.0161, 0.4383], ["Si", 0.726, 0.2177, 0.4342], ["Si", 0.4879, 0.4873, 0.4333], ["Si", 0.7705, 0.759, 0.4397], ["Si", 0.131, 0.3719, 0.3975], ["Si", 0.3774, 0.1247, 0.3939], ["Si", 0.1288, 0.8786, 0.3982], ["Si", 0.3708, 0.6251, 0.3935], ["Si", 0.6291, 0.3732, 0.3926], ["Si", 0.871, 0.1159, 0.3919], ["Si", 0.6244, 0.8692, 0.3965], ["Si", 0.8765, 0.6234, 0.3933], ["Si", 0.0008, 0.25, 0.3522], ["Si", 0.2498, 0.0003, 0.3515], ["Si", 0.0041, 0.7526, 0.3512], ["Si", 0.2469, 0.4977, 0.3501], ["Si", 0.5001, 0.2504, 0.3494], ["Si", 0.7453, 0.9931, 0.3493], ["Si", 0.4986, 0.7503, 0.3511], ["Si", 0.7521, 0.4996, 0.3497], ["Si", 0.125, 0.125, 0.306], ["Si", 0.375, 0.375, 0.306], ["Si", 0.125, 0.625, 0.306], ["Si", 0.375, 0.875, 0.306], ["Si", 0.625, 0.125, 0.306], ["Si", 0.875, 0.375, 0.306], ["Si", 0.625, 0.625, 0.306], ["Si", 0.875, 0.875, 0.306], ["Si", 0.0, 0.0, 0.2623], ["Si", 0.25, 0.25, 0.2623], ["Si", 0.0, 0.5, 0.2623], ["Si", 0.25, 0.75, 0.2623], ["Si", 0.5, 0.0, 0.2623], ["Si", 0.75, 0.25, 0.2623], ["Si", 0.5, 0.5, 0.2623], ["Si", 0.75, 0.75, 0.2623], ["Si", 0.125, 0.375, 0.2186], ["Si", 0.375, 0.125, 0.2186], ["Si", 0.125, 0.875, 0.2186], ["Si", 0.375, 0.625, 0.2186], ["Si", 0.625, 0.375, 0.2186], ["Si", 0.875, 0.125, 0.2186], ["Si", 0.625, 0.875, 0.2186], ["Si", 0.875, 0.625, 0.2186], ["Si", 0.0, 0.25, 0.1749], ["Si", 0.25, 0.0, 0.1749], ["Si", 0.0, 0.75, 0.1749], ["Si", 0.25, 0.5, 0.1749], ["Si", 0.5, 0.25, 0.1749], ["Si", 0.75, 0.0, 0.1749], ["Si", 0.5, 0.75, 0.1749], ["Si", 0.75, 0.5, 0.1749], ["Si", 0.125, 0.125, 0.1312], ["Si", 0.375, 0.375, 0.1312], ["Si", 0.125, 0.625, 0.1312], ["Si", 0.375, 0.875, 0.1312], ["Si", 0.625, 0.125, 0.1312], ["Si", 0.875, 0.375, 0.1312], ["Si", 0.625, 0.625, 0.1312], ["Si", 0.875, 0.875, 0.1312], ["Si", 0.9977, 0.9996, 0.0858], ["Si", 0.2521, 0.2491, 0.0857], ["Si", 0.9951, 0.502, 0.089], ["Si", 0.2565, 0.7461, 0.0864], ["Si", 0.4939, 0.0043, 0.0857], ["Si", 0.7507, 0.2507, 0.084], ["Si", 0.5033, 0.4926, 0.0849], ["Si", 0.7482, 0.7553, 0.088], ["Si", 0.1128, 0.3722, 0.0464], ["Si", 0.3765, 0.1303, 0.0372], ["Si", 0.133, 0.8778, 0.0446], ["Si", 0.3716, 0.6088, 0.0405], ["Si", 0.6311, 0.3758, 0.0363], ["Si", 0.8677, 0.1179, 0.0384], ["Si", 0.6163, 0.873, 0.044], ["Si", 0.8779, 0.6329, 0.046], ["Si", 0.0087, 0.2389, 0.9983], ["Si", 0.2191, 0.0271, 0.9967], ["Si", 0.0351, 0.7251, 0.0042], ["Si", 0.2183, 0.4972, 0.9984], ["Si", 0.5271, 0.2284, 0.9898], ["Si", 0.7206, 0.0048, 0.9961], ["Si", 0.5116, 0.7269, 0.0006], ["Si", 0.7382, 0.5405, 0.9987], ["Ga", 0.3056, 0.9044, 0.8051], ["Al", 0.178, 0.2634, 0.6145], ["O", 0.1536, 0.3716, 0.7052], ["O", 0.1271, 0.3671, 0.8702], ["O", 0.6217, 0.1765, 0.8591], ["O", 0.3934, 0.2199, 0.5627], ["O", 0.8975, 0.4806, 0.8763], ["Ga", 0.6096, 0.721, 0.671], ["O", 0.5487, 0.3978, 0.6023], ["O", 0.0994, 0.656, 0.8834], ["Ga", 0.5326, 0.6966, 0.7723], ["Al", 0.6817, 0.2889, 0.7508], ["Ga", 0.6541, 0.0049, 0.7383], ["O", 0.7611, 0.7122, 0.6451], ["Al", 0.741, 0.8719, 0.903], ["O", 0.0934, 0.5425, 0.7964], ["Al", 0.3834, 0.8268, 0.6164], ["Al", 0.0194, 0.7068, 0.5793], ["Al", 0.0027, 0.3346, 0.6878], ["O", 0.7951, 0.2491, 0.7878], ["O", 0.7186, 0.457, 0.5298], ["O", 0.723, 0.3415, 0.9111], ["O", 0.6412, 0.7033, 0.7269], ["Ga", 0.9031, 0.9545, 0.6058], ["Al", 0.4517, 0.27, 0.6138], ["O", 0.5458, 0.2919, 0.7785], ["O", 0.1181, 0.241, 0.7842], ["Ga", 0.0915, 0.1988, 0.8479], ["O", 0.2877, 0.7514, 0.4952], ["O", 0.2114, 0.1087, 0.6108], ["O", 0.4567, 0.9734, 0.8221], ["O", 0.9921, 0.7903, 0.961], ["O", 0.6063, 0.6486, 0.5655], ["Al", 0.1034, 0.7963, 0.6721], ["O", 0.7517, 0.2414, 0.5859], ["O", 0.6334, 0.5884, 0.8837], ["Al", 0.8622, 0.4987, 0.7305], ["O", 0.7677, 0.9707, 0.8582], ["Ga", 0.6366, 0.9945, 0.623], ["O", 0.5196, 0.1253, 0.6351], ["Al", 0.2652, 0.1544, 0.7677], ["Al", 0.5009, 0.1574, 0.6937], ["O", 0.6546, 0.0477, 0.7945], ["Ga", 0.8962, 0.0196, 0.6936], ["O", 0.4744, 0.3905, 0.859], ["O", 0.9706, 0.4795, 0.4837], ["Ga", 0.6228, 0.4446, 0.6672], ["O", 0.5376, 0.8485, 0.6385], ["O", 0.3119, 0.3283, 0.6391], ["O", 0.2347, 0.413, 0.9552], ["Al", 0.9915, 0.7666, 0.9074], ["O", 0.8695, 0.6454, 0.5789], ["O", 0.3612, 0.6862, 0.5893], ["Al", 0.2366, 0.7209, 0.8627], ["Ga", 0.0107, 0.9446, 0.8259], ["O", 0.1918, 0.7706, 0.811], ["Al", 0.4273, 0.3819, 0.8007], ["Ga", 0.3534, 0.8998, 0.716], ["O", 0.9922, 0.3006, 0.9471], ["Al", 0.3428, 0.8984, 0.5155], ["O", 0.0091, 0.0292, 0.4842], ["O", 0.7347, 0.6987, 0.4857], ["O", 0.2416, 0.9712, 0.9499], ["O", 0.9486, 0.8107, 0.797], ["Al", 0.0581, 0.9982, 0.5354], ["Al", 0.7016, 0.3903, 0.5826], ["O", 0.9301, 0.0737, 0.7999], ["O", 0.2669, 0.2323, 0.4894], ["O", 0.5239, 0.5839, 0.6515], ["O", 0.3072, 0.4131, 0.7611], ["O", 0.7907, 0.0348, 0.6464], ["O", 0.7977, 0.9168, 0.7298], ["O", 0.0421, 0.9067, 0.8845], ["O", 0.8718, 0.8661, 0.4489], ["O", 0.5274, 0.5582, 0.4766], ["Al", 0.478, 0.5624, 0.5935], ["O", 0.1144, 0.641, 0.449], ["Al", 0.6178, 0.9203, 0.8328], ["O", 0.1667, 0.0293, 0.833], ["O", 0.2212, 0.468, 0.5005], ["O", 0.8021, 0.2739, 0.4737], ["O", 0.0013, 0.9254, 0.6598], ["O", 0.4897, 0.2706, 0.9418], ["Al", 0.7792, 0.575, 0.9024], ["O", 0.761, 0.9364, 0.9526], ["O", 0.5832, 0.8512, 0.8847], ["O", 0.393, 0.932, 0.5718], ["Al", 0.4405, 0.7975, 0.9036], ["O", 0.6632, 0.7935, 0.7991], ["O", 0.5031, 0.329, 0.6836], ["O", 0.6582, 0.163, 0.7144], ["O", 0.1232, 0.1444, 0.9878], ["O", 0.9492, 0.1742, 0.7119], ["O", 0.0228, 0.2813, 0.6341], ["O", 0.2198, 0.0009, 0.5284], ["O", 0.7411, 0.8962, 0.5838], ["Al", 0.7859, 0.128, 0.8334], ["O", 0.9646, 0.3799, 0.7491], ["O", 0.8807, 0.6404, 0.7536], ["Ga", 0.0502, 0.5112, 0.8547], ["Al", 0.8488, 0.3897, 0.5056], ["Al", 0.1537, 0.307, 0.9245], ["Al", 0.0839, 0.448, 0.5325], ["Al", 0.5023, 0.5513, 0.8588], ["O", 0.1744, 0.3418, 0.5652], ["O", 0.1712, 0.1588, 0.9001], ["Al", 0.1375, 0.4086, 0.7623], ["O", 0.1132, 0.6033, 0.5534], ["O", 0.3975, 0.7932, 0.7602], ["O", 0.0314, 0.6887, 0.636], ["O", 0.1108, 0.7456, 0.724], ["O", 0.4921, 0.5539, 0.8009], ["Ga", 0.9163, 0.2388, 0.5884], ["O", 0.3483, 0.1857, 0.7183], ["Al", 0.7332, 0.7333, 0.5878], ["O", 0.2991, 0.8655, 0.8805], ["O", 0.9327, 0.488, 0.6792], ["O", 0.4492, 0.782, 0.9578], ["O", 0.3997, 0.3717, 0.4453], ["Al", 0.3083, 0.3441, 0.5303], ["Ga", 0.2798, 0.605, 0.5344], ["Al", 0.9462, 0.214, 0.7682], ["O", 0.5017, 0.9913, 0.7106], ["O", 0.2582, 0.9932, 0.7551], ["O", 0.9673, 0.0848, 0.5727], ["O", 0.1285, 0.6148, 0.9879], ["O", 0.3939, 0.4838, 0.5519], ["O", 0.6252, 0.115, 0.9833], ["O", 0.7555, 0.4735, 0.6278], ["Al", 0.0635, 0.7044, 0.775], ["O", 0.0141, 0.8626, 0.566], ["O", 0.3843, 0.6574, 0.8752], ["Al", 0.8023, 0.7789, 0.7661], ["O", 0.8349, 0.7353, 0.8956], ["Al", 0.8765, 0.3299, 0.9032], ["O", 0.6206, 0.1199, 0.4517], ["Al", 0.6425, 0.5932, 0.512], ["Al", 0.1894, 0.9914, 0.8966], ["Ga", 0.5096, 0.1445, 0.8158], ["O", 0.9459, 0.3662, 0.5498], ["Al", 0.3095, 0.0786, 0.5697], ["O", 0.6255, 0.6359, 0.9867], ["Al", 0.5779, 0.298, 0.8951], ["Ga", 0.325, 0.3483, 0.7], ["O", 0.2789, 0.8451, 0.6631], ["O", 0.4483, 0.9544, 0.4795], ["Al", 0.8781, 0.5909, 0.6378], ["O", 0.7167, 0.4257, 0.7207], ["O", 0.9167, 0.2126, 0.8646], ["O", 0.3537, 0.2144, 0.8105], ["O", 0.8161, 0.5292, 0.9549]]}, "structure_after_r2scan": {"lattice_angstrom": [[10.88, 0.0, 0.0], [0.0, 10.88, 0.0], [0.0, 0.0, 31.107]], "sites_fractional": [["Si", 0.9696, 0.9779, 0.4381], ["Si", 0.287, 0.2716, 0.4407], ["Si", 0.026, 0.5271, 0.4357], ["Si", 0.2336, 0.7277, 0.4403], ["Si", 0.5189, 0.0175, 0.4378], ["Si", 0.7265, 0.2183, 0.435], ["Si", 0.487, 0.4838, 0.4347], ["Si", 0.7729, 0.7609, 0.4396], ["Si", 0.1327, 0.3727, 0.398], ["Si", 0.3785, 0.1257, 0.3946], ["Si", 0.1296, 0.8812, 0.3984], ["Si", 0.3722, 0.6226, 0.3941], ["Si", 0.6291, 0.3731, 0.3936], ["Si", 0.871, 0.1177, 0.3922], ["Si", 0.6255, 0.8691, 0.3971], ["Si", 0.876, 0.6236, 0.3935], ["Si", 0.0014, 0.2505, 0.352], ["Si", 0.2513, 0.0015, 0.3512], ["Si", 0.0047, 0.7527, 0.3512], ["Si", 0.2473, 0.4979, 0.3499], ["Si", 0.5005, 0.2511, 0.3495], ["Si", 0.7458, 0.9937, 0.3494], ["Si", 0.4992, 0.75, 0.3512], ["Si", 0.7515, 0.499, 0.3498], ["Si", 0.125, 0.125, 0.306], ["Si", 0.375, 0.375, 0.306], ["Si", 0.125, 0.625, 0.306], ["Si", 0.375, 0.875, 0.306], ["Si", 0.625, 0.125, 0.306], ["Si", 0.875, 0.375, 0.306], ["Si", 0.625, 0.625, 0.306], ["Si", 0.875, 0.875, 0.306], ["Si", 0.0, 0.0, 0.2623], ["Si", 0.25, 0.25, 0.2623], ["Si", 0.0, 0.5, 0.2623], ["Si", 0.25, 0.75, 0.2623], ["Si", 0.5, 0.0, 0.2623], ["Si", 0.75, 0.25, 0.2623], ["Si", 0.5, 0.5, 0.2623], ["Si", 0.75, 0.75, 0.2623], ["Si", 0.125, 0.375, 0.2186], ["Si", 0.375, 0.125, 0.2186], ["Si", 0.125, 0.875, 0.2186], ["Si", 0.375, 0.625, 0.2186], ["Si", 0.625, 0.375, 0.2186], ["Si", 0.875, 0.125, 0.2186], ["Si", 0.625, 0.875, 0.2186], ["Si", 0.875, 0.625, 0.2186], ["Si", 0.0, 0.25, 0.1749], ["Si", 0.25, 0.0, 0.1749], ["Si", 0.0, 0.75, 0.1749], ["Si", 0.25, 0.5, 0.1749], ["Si", 0.5, 0.25, 0.1749], ["Si", 0.75, 0.0, 0.1749], ["Si", 0.5, 0.75, 0.1749], ["Si", 0.75, 0.5, 0.1749], ["Si", 0.125, 0.125, 0.1312], ["Si", 0.375, 0.375, 0.1312], ["Si", 0.125, 0.625, 0.1312], ["Si", 0.375, 0.875, 0.1312], ["Si", 0.625, 0.125, 0.1312], ["Si", 0.875, 0.375, 0.1312], ["Si", 0.625, 0.625, 0.1312], ["Si", 0.875, 0.875, 0.1312], ["Si", 0.9976, 0.0011, 0.0862], ["Si", 0.2511, 0.2496, 0.0861], ["Si", 0.9936, 0.5037, 0.0894], ["Si", 0.2553, 0.7478, 0.0868], ["Si", 0.4934, 0.0053, 0.0859], ["Si", 0.7499, 0.2519, 0.0844], ["Si", 0.5022, 0.4949, 0.085], ["Si", 0.7472, 0.7563, 0.0884], ["Si", 0.1128, 0.3748, 0.0473], ["Si", 0.3762, 0.1326, 0.0373], ["Si", 0.1324, 0.88, 0.0451], ["Si", 0.3707, 0.6129, 0.0409], ["Si", 0.631, 0.3781, 0.0368], ["Si", 0.8674, 0.1197, 0.0389], ["Si", 0.6164, 0.8749, 0.0442], ["Si", 0.8767, 0.6353, 0.0463], ["Si", 0.0106, 0.241, 0.9999], ["Si", 0.2194, 0.0291, 0.998], ["Si", 0.0336, 0.7283, 0.0054], ["Si", 0.2172, 0.5016, 0.0002], ["Si", 0.5275, 0.2319, 0.9912], ["Si", 0.7202, 0.0084, 0.9974], ["Si", 0.5117, 0.7299, 0.0013], ["Si", 0.7372, 0.5428, 0.9998], ["Ga", 0.3126, 0.91, 0.8048], ["Al", 0.1828, 0.2685, 0.6137], ["O", 0.1582, 0.3847, 0.7055], ["O", 0.1303, 0.3758, 0.8715], ["O", 0.6243, 0.1845, 0.8592], ["O", 0.3961, 0.2247, 0.56], ["O", 0.902, 0.4889, 0.8778], ["Ga", 0.608, 0.7296, 0.6695], ["O", 0.5514, 0.4016, 0.6036], ["O", 0.103, 0.6661, 0.8835], ["Ga", 0.5368, 0.7033, 0.7715], ["Al", 0.6826, 0.2996, 0.7511], ["Ga", 0.6566, 0.0129, 0.7383], ["O", 0.7607, 0.7215, 0.6444], ["Al", 0.7438, 0.8803, 0.9034], ["O", 0.0956, 0.5519, 0.7971], ["Al", 0.3842, 0.8374, 0.6151], ["Al", 0.0218, 0.7127, 0.5794], ["Al", 0.0075, 0.3455, 0.6877], ["O", 0.7976, 0.2611, 0.7882], ["O", 0.7222, 0.4615, 0.5312], ["O", 0.7261, 0.3461, 0.9105], ["O", 0.637, 0.7061, 0.7249], ["Ga", 0.9051, 0.9607, 0.6062], ["Al", 0.453, 0.2731, 0.6106], ["O", 0.5486, 0.3005, 0.78], ["O", 0.12, 0.2509, 0.7847], ["Ga", 0.0963, 0.2086, 0.8491], ["O", 0.2886, 0.7524, 0.4943], ["O", 0.2163, 0.1145, 0.6082], ["O", 0.4612, 0.9817, 0.8219], ["O", 0.993, 0.7945, 0.9618], ["O", 0.6085, 0.6536, 0.5655], ["Al", 0.1067, 0.8049, 0.6723], ["O", 0.7565, 0.2486, 0.59], ["O", 0.6388, 0.5964, 0.883], ["Al", 0.8644, 0.5082, 0.7303], ["O", 0.773, 0.9794, 0.8582], ["Ga", 0.639, 0.0036, 0.6232], ["O", 0.5241, 0.1364, 0.6356], ["Al", 0.2664, 0.1623, 0.7687], ["Al", 0.5027, 0.1685, 0.6943], ["O", 0.6585, 0.0571, 0.7946], ["Ga", 0.8997, 0.0283, 0.6941], ["O", 0.4765, 0.3995, 0.8597], ["O", 0.9737, 0.4797, 0.4838], ["Ga", 0.6213, 0.4535, 0.6675], ["O", 0.5372, 0.8604, 0.6381], ["O", 0.3181, 0.3275, 0.6393], ["O", 0.2373, 0.4193, 0.9564], ["Al", 0.9939, 0.7751, 0.9083], ["O", 0.8716, 0.6525, 0.5795], ["O", 0.3636, 0.6953, 0.5891], ["Al", 0.241, 0.7308, 0.8633], ["Ga", 0.0086, 0.9568, 0.8274], ["O", 0.1984, 0.7781, 0.8113], ["Al", 0.4293, 0.3896, 0.8018], ["Ga", 0.356, 0.9083, 0.7159], ["O", 0.9946, 0.3049, 0.9481], ["Al", 0.3428, 0.8999, 0.5138], ["O", 0.0045, 0.0356, 0.4841], ["O", 0.7367, 0.702, 0.4863], ["O", 0.2403, 0.9737, 0.9506], ["O", 0.9551, 0.8202, 0.7975], ["Al", 0.056, 0.0027, 0.5344], ["Al", 0.7049, 0.3966, 0.5838], ["O", 0.9291, 0.0827, 0.7992], ["O", 0.2573, 0.2336, 0.49], ["O", 0.5224, 0.5913, 0.6507], ["O", 0.3092, 0.4209, 0.7629], ["O", 0.7921, 0.0395, 0.6476], ["O", 0.8012, 0.9253, 0.7304], ["O", 0.0441, 0.9152, 0.8853], ["O", 0.8748, 0.8664, 0.4506], ["O", 0.5289, 0.5568, 0.4776], ["Al", 0.4783, 0.5703, 0.5931], ["O", 0.113, 0.6436, 0.4504], ["Al", 0.623, 0.9293, 0.8324], ["O", 0.1638, 0.0413, 0.8335], ["O", 0.2226, 0.4747, 0.5004], ["O", 0.7992, 0.2748, 0.4757], ["O", 0.0047, 0.9343, 0.6603], ["O", 0.492, 0.2756, 0.9427], ["Al", 0.7827, 0.5835, 0.9034], ["O", 0.762, 0.942, 0.9532], ["O", 0.5867, 0.8608, 0.8841], ["O", 0.3934, 0.9393, 0.5701], ["Al", 0.4445, 0.8077, 0.9041], ["O", 0.6673, 0.8033, 0.7978], ["O", 0.5051, 0.3416, 0.6882], ["O", 0.6594, 0.1722, 0.7154], ["O", 0.1245, 0.1475, 0.9881], ["O", 0.953, 0.1828, 0.7121], ["O", 0.0297, 0.288, 0.6347], ["O", 0.2174, 0.9991, 0.527], ["O", 0.7421, 0.9048, 0.5842], ["Al", 0.7881, 0.1391, 0.8332], ["O", 0.9681, 0.3894, 0.7487], ["O", 0.8794, 0.6491, 0.7539], ["Ga", 0.0538, 0.5198, 0.8558], ["Al", 0.8506, 0.3924, 0.5056], ["Al", 0.1564, 0.3135, 0.9263], ["Al", 0.0853, 0.4534, 0.5321], ["Al", 0.5062, 0.5601, 0.8591], ["O", 0.1775, 0.3477, 0.5649], ["O", 0.177, 0.1675, 0.901], ["Al", 0.1406, 0.4185, 0.7628], ["O", 0.1156, 0.6072, 0.5548], ["O", 0.4019, 0.803, 0.7605], ["O", 0.0332, 0.6982, 0.6365], ["O", 0.1137, 0.757, 0.7246], ["O", 0.4954, 0.5628, 0.8013], ["Ga", 0.9211, 0.245, 0.5892], ["O", 0.3488, 0.194, 0.7191], ["Al", 0.7351, 0.7409, 0.5866], ["O", 0.3031, 0.8764, 0.8801], ["O", 0.9358, 0.498, 0.679], ["O", 0.4527, 0.7874, 0.9579], ["O", 0.4014, 0.3689, 0.4514], ["Al", 0.3091, 0.3498, 0.5278], ["Ga", 0.2812, 0.6097, 0.5338], ["Al", 0.9479, 0.2239, 0.7683], ["O", 0.5032, 0.0017, 0.7112], ["O", 0.2619, 0.001, 0.7561], ["O", 0.9696, 0.0906, 0.5733], ["O", 0.1254, 0.6169, 0.9887], ["O", 0.3934, 0.4887, 0.5531], ["O", 0.6242, 0.1176, 0.9838], ["O", 0.7552, 0.4829, 0.6289], ["Al", 0.0721, 0.7153, 0.776], ["O", 0.0136, 0.8685, 0.5664], ["O", 0.3887, 0.6677, 0.8752], ["Al", 0.8105, 0.7898, 0.7671], ["O", 0.838, 0.7437, 0.8956], ["Al", 0.8803, 0.3374, 0.9045], ["O", 0.6224, 0.1202, 0.4532], ["Al", 0.6448, 0.5958, 0.5118], ["Al", 0.1912, 0.0003, 0.8977], ["Ga", 0.512, 0.1528, 0.8162], ["O", 0.9476, 0.3718, 0.5507], ["Al", 0.3083, 0.0846, 0.5654], ["O", 0.6234, 0.6364, 0.987], ["Al", 0.5796, 0.3041, 0.8962], ["Ga", 0.3284, 0.3565, 0.7004], ["O", 0.2811, 0.8532, 0.6631], ["O", 0.4503, 0.9582, 0.4797], ["Al", 0.8779, 0.5998, 0.6378], ["O", 0.7195, 0.4346, 0.7208], ["O", 0.9209, 0.2215, 0.8647], ["O", 0.3556, 0.2214, 0.8113], ["O", 0.8152, 0.5337, 0.9555]]}, "definitions": "The barrier for holes is the channel's valence edge less the insulator's, and that for electrons is the insulator's conduction edge less the channel's. By our own rule, the glass's valence edge passes over one filled level for every 20 anions, which in oxides usually puts it 0.2 to 0.7 eV under the highest, and with nitrogen can put it further. Its conduction edge passes over up to as many empty levels that are spread over fewer than ten atoms.", "run_times": ["r²SCAN and HSE06 on the channel's crystal in our DFT code (8 atoms): 26 s on 16 vCPUs (Intel Xeon).", "melt, quench and vibrations of the glass with PET-MAD, 6 runs (125 atoms): 1,809 to 3,033 s each on 4 vCPUs (AMD EPYC, Intel Xeon).", "r²SCAN relaxation of the glass in our DFT code, 6 runs (125 atoms): 130 to 569 s each on 16 vCPUs (AMD EPYC).", "levels of the glass in our DFT code, once with HSE06 and twice with dielectric-dependent PBE0, 6 runs (125 atoms): 205 to 572 s each on 16 vCPUs (AMD EPYC, Intel Xeon).", "melt and quench of the insulator on the channel with PET-MAD, 10 runs (239 atoms): 629 to 1,143 s each on 16 vCPUs (AMD EPYC, Intel Xeon).", "r²SCAN relaxation of the stack in our DFT code, 10 runs (239 atoms): 97 to 229 s each on 16 vCPUs (Intel Xeon)."]}